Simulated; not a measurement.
{"material": "amorphous SiO₂/largely crystalline HfO₂ with an oxide layer of 75% V and 25% Sc", "family": "dipole layers between amorphous silica and largely crystalline hafnia", "design": {"dopant": "V", "codopant": "Sc", "share": 25}, "added_cations_1e14_per_cm2": {"Sc": 1.81, "V": 5.44}, "method": "Learned potentials made this structure. NEP89 quenched the two films, and PET-MAD relaxed them, and then, with every mass set to 25 u, melted the middle of the stack at 5000 K, held it at 3200 K for 4.5 ps, cooled it to 1400 K in 9 ps and then to 100 K, and relaxed it. r²SCAN at 500 eV (PAW, Γ point, dipole correction) then relaxed it for up to 12 steps, towards 0.12 eV/Å. Atoms tagged 0 stayed where the potentials put them, and those tagged 2 moved as one body. The undoped stacks' and crystalline oxides' values were calculated beforehand in the DFT code, with the same PAW files. A threshold shift is the vacuum step of a blank, which is the same stack with a layer of HfO₂, less this stack's.", "check_against_measurements": "This method missed its check: for six elements, differences between mean shifts were 0.32 V off, where 0.25 was allowed and predicting no change gives 0.44. That supports a large change's direction, and not its size. The other quantities are unchecked. Measured with Sc alone, in other stacks: −0.05 V for a whole film of its oxide, with fixed charge taken out (Adachi et al., ECS Transactions 11(4), 157, 2007). No measured shift was compared for V.", "limits": "There is no silicon channel, gate metal or fixed charge, and the layer was put at the interface by hand. The potentials have no explicit long-range electrostatics. PET-MAD's energies favour large dipoles more than r²SCAN's do, so it probably exaggerates differences between layers. The slab's free faces can set its gap. The melt's height is fixed by an assumed volume for each oxide, which the added thickness mostly repeats.", "note": "This is one small glass. Its step scatters from glass to glass by 0.6 to 1.2 V, depending on the layer, so only the mean of many is a prediction. A state's shares are as the DFT code divides it among the atoms, and another division would give other shares.", "zero_of_the_shifts": "The blank only adds HfO₂ to HfO₂, which should shift nothing, yet its vacuum step lies 0.26 ± 0.05 V from that of the stack with no layer, for an unknown cause. So the zero of these shifts is unsure by about that much, and those from the blank were mostly more negative than the measured ones. This layer's mean shift is negative from the blank and positive from the stack with no layer, so the calculation doesn't show which way it moves a threshold.", "threshold_shift_of_all_cells_V": {"mean": -0.127, "standard_error": 0.072, "cells": 121, "mean_from_the_stack_with_no_layer": 0.141}, "r2SCAN": {"vacuum_step_hafnia_less_silica_eV": 0.453, "slab_gap_eV": 2.016, "highest_filled_state_shares": {"O": 0.93, "Si": 0.07, "Hf": 0.0, "V": 0.0, "Sc": 0.0}, "lowest_empty_state_shares": {"O": 0.26, "Si": 0.0, "Hf": 0.04, "V": 0.7, "Sc": 0.0}, "threshold_shift_V": -1.201, "largest_force_left_eV_per_angstrom": 0.115, "dopants": {"Sc": {"effective_coordination_number": 5.57, "oxygen_bond_angstrom": 2.115, "share_of_its_oxygens_on_Si": 0.0, "share_of_its_oxygens_on_Hf": 0.82}, "V": {"effective_coordination_number": 3.8, "oxygen_bond_angstrom": 1.716, "share_of_its_oxygens_on_Si": 0.0, "share_of_its_oxygens_on_Hf": 0.62}}, "Si_O_Si_bridges": 46, "oxygens_on_one_Si": 3, "O_O_bonds": 0}, "structure_from_the_learned_potentials": {"cell_angstrom": [10.5, 10.5, 30.0], "elements": "O Si Si O Si Si O O O O O O O O Si Si O Si O O Si O Si O O O O O O O O O Si Si Si Si O Si O O O O O O O O O Si Si Si O O Si O Si Si Si O O Si O Si O O O O O O O O Si O O O O Hf O Hf Hf O O Hf O O Hf O O O O O O O O O Hf O O O O Hf Hf O Hf Hf Hf O O Hf O Hf O O Hf Hf Hf O Hf O Hf Hf O Hf O O O O O O O O O O O O Hf O O Hf O O Hf Hf O O O O O O V Sc Sc O V V O O V O O O V O O O O O O O O V", "tags": "00111101010010011110101010000111100000111001111110000100010111100000100121211221211121122222111212121221122221222221121211111112212111122221121211111111111111111111111111", "positions_angstrom": [[3.792, 8.636, 7.847], [7.759, 6.128, 6.114], [8.815, 0.919, 8.925], [5.309, 9.432, 12.44], [10.338, 8.79, 8.988], [1.957, 9.649, 11.175], [2.529, 9.743, 5.918], [4.082, 5.252, 10.03], [0.84, 8.974, 7.721], [9.675, 7.347, 9.182], [9.82, 1.981, 8.249], [0.315, 0.647, 6.229], [0.648, 9.215, 10.313], [5.934, 2.507, 5.823], [5.158, 8.145, 8.588], [5.873, 0.445, 12.167], [8.072, 3.252, 11.901], [3.128, 1.25, 9.272], [3.625, 4.166, 12.154], [5.305, 6.587, 8.206], [0.911, 1.284, 13.181], [7.894, 6.068, 7.725], [4.683, 5.297, 11.543], [7.062, 10.428, 5.778], [6.57, 3.093, 9.748], [6.581, 5.103, 5.666], [7.075, 1.338, 7.975], [5.059, 8.904, 5.54], [7.426, 7.683, 5.705], [5.1, 8.326, 10.159], [7.673, 4.608, 17.139], [6.026, 0.613, 10.516], [7.405, 4.129, 10.732], [0.003, 4.905, 6.252], [1.467, 10.311, 7.002], [2.9, 5.617, 6.047], [6.392, 8.9, 7.845], [5.436, 4.038, 6.131], [1.042, 4.407, 11.02], [4.629, 6.751, 12.241], [8.629, 1.222, 10.437], [0.161, 3.307, 6.099], [8.515, 2.015, 5.926], [6.262, 5.012, 11.425], [0.928, 1.042, 14.746], [1.414, 10.424, 12.462], [2.848, 2.592, 10.107], [8.504, 1.713, 12.011], [5.992, 1.67, 9.319], [7.073, 1.446, 6.357], [10.377, 5.223, 7.851], [4.625, 1.343, 8.555], [3.629, 8.592, 6.211], [8.52, 4.98, 9.914], [6.535, 8.962, 6.206], [9.963, 1.967, 6.629], [4.356, 5.309, 8.47], [2.021, 2.457, 12.735], [9.2, 5.596, 5.531], [2.226, 3.511, 11.351], [3.007, 0.03, 10.314], [4.492, 8.259, 11.667], [9.119, 9.884, 8.647], [1.372, 5.433, 5.579], [4.016, 4.548, 5.46], [2.956, 5.472, 7.672], [5.168, 4.098, 7.746], [2.117, 0.875, 8.076], [9.94, 1.629, 12.668], [3.246, 7.139, 5.639], [9.157, 5.873, 8.704], [7.406, 0.733, 12.675], [4.309, 7.442, 24.54], [0.599, 0.818, 20.043], [0.812, 10.256, 24.496], [2.446, 7.437, 20.13], [4.219, 8.604, 20.921], [0.811, 3.637, 23.006], [4.312, 8.888, 23.018], [5.815, 8.358, 16.659], [6.063, 5.052, 22.524], [4.141, 4.615, 19.438], [7.804, 7.972, 21.029], [0.63, 3.377, 20.862], [4.31, 3.636, 23.008], [8.878, 7.603, 16.614], [6.328, 8.839, 19.146], [6.063, 10.301, 22.534], [0.81, 5.002, 24.48], [7.809, 10.256, 24.495], [7.813, 5.003, 24.481], [2.561, 5.05, 22.525], [7.819, 0.624, 20.264], [9.198, 8.945, 19.072], [2.507, 1.196, 19.671], [7.808, 2.198, 24.536], [1.063, 6.82, 15.97], [7.808, 7.443, 24.539], [5.24, 4.248, 14.176], [6.06, 6.298, 24.11], [3.9, 2.828, 13.941], [4.309, 2.196, 24.539], [0.811, 8.89, 23.021], [9.772, 7.504, 20.457], [9.625, 1.948, 20.558], [2.562, 2.522, 22.723], [9.561, 7.775, 22.729], [7.811, 8.889, 23.019], [9.56, 10.302, 22.539], [5.82, 7.434, 20.551], [6.06, 7.775, 22.728], [2.56, 10.303, 22.536], [9.56, 6.297, 24.111], [9.559, 1.055, 24.12], [2.56, 6.298, 24.11], [6.841, 6.398, 15.144], [5.809, 4.841, 15.923], [0.811, 2.198, 24.535], [7.667, 4.379, 19.218], [6.06, 1.051, 24.117], [0.914, 8.66, 20.89], [0.469, 4.702, 19.353], [2.877, 8.432, 11.671], [4.378, 0.776, 20.214], [9.41, 3.155, 18.981], [7.544, 8.904, 14.528], [3.412, 8.037, 18.271], [9.56, 2.523, 22.725], [4.315, 10.254, 24.492], [3.6, 1.28, 15.266], [4.312, 5.002, 24.481], [4.727, 3.35, 20.858], [7.712, 3.221, 20.94], [5.96, 2.688, 16.068], [2.147, 0.022, 15.927], [9.562, 5.05, 22.523], [6.059, 2.523, 22.724], [7.81, 3.637, 23.006], [2.561, 7.776, 22.728], [9.141, 5.708, 19.553], [5.984, 1.704, 20.722], [2.561, 1.053, 24.118], [0.335, 4.361, 17.233], [0.811, 7.442, 24.54], [2.858, 2.969, 18.918], [7.747, 0.04, 17.56], [0.579, 9.386, 16.642], [2.963, 3.688, 15.66], [4.144, 7.93, 16.733], [2.127, 5.208, 16.618], [3.87, 2.375, 17.023], [0.898, 6.174, 20.712], [7.339, 7.913, 15.737], [9.181, 3.743, 16.501], [6.57, 2.496, 18.773], [4.106, 6.293, 16.192], [6.701, 1.614, 17.228], [4.758, 4.244, 17.593], [6.156, 5.67, 19.472], [5.323, 0.737, 17.397], [0.105, 7.804, 16.95], [9.276, 4.182, 14.988], [3.278, 8.885, 15.62], [4.016, 6.24, 20.589], [4.901, 1.558, 12.754], [2.366, 5.482, 18.695], [0.555, 7.355, 18.55], [2.542, 0.739, 17.728], [8.521, 2.172, 16.511], [7.75, 9.772, 19.068]]}, "structure_after_r2SCAN": {"cell_angstrom": [10.5, 10.5, 30.0], "elements": "O Si Si O Si Si O O O O O O O O Si Si O Si O O Si O Si O O O O O O O O O Si Si Si Si O Si O O O O O O O O O Si Si Si O O Si O Si Si Si O O Si O Si O O O O O O O O Si O O O O Hf O Hf Hf O O Hf O O Hf O O O O O O O O O Hf O O O O Hf Hf O Hf Hf Hf O O Hf O Hf O O Hf Hf Hf O Hf O Hf Hf O Hf O O O O O O O O O O O O Hf O O Hf O O Hf Hf O O O O O O V Sc Sc O V V O O V O O O V O O O O O O O O V", "tags": "00111101010010011110101010000111100000111001111110000100010111100000100121211221211121122222111212121221122221222221121211111112212111122221121211111111111111111111111111", "positions_angstrom": [[3.792, 8.636, 7.847], [7.759, 6.128, 6.114], [8.972, 0.922, 9.091], [5.497, 9.405, 12.41], [10.4, 8.752, 9.028], [2.015, 9.655, 11.198], [2.529, 9.743, 5.918], [4.092, 5.278, 10.027], [0.84, 8.974, 7.721], [9.677, 7.338, 9.176], [9.82, 1.981, 8.249], [0.315, 0.647, 6.229], [0.788, 9.065, 10.318], [5.934, 2.507, 5.823], [5.158, 8.145, 8.588], [6.015, 0.413, 12.045], [8.138, 3.277, 11.945], [3.135, 1.256, 9.274], [3.678, 4.193, 12.136], [5.305, 6.587, 8.206], [1.031, 1.323, 13.243], [7.894, 6.068, 7.725], [4.732, 5.308, 11.525], [7.062, 10.428, 5.778], [6.623, 3.019, 9.794], [6.581, 5.103, 5.666], [7.075, 1.338, 7.975], [5.059, 8.904, 5.54], [7.426, 7.683, 5.705], [5.072, 8.319, 10.154], [8.363, 4.514, 16.914], [6.278, 0.476, 10.388], [7.451, 4.094, 10.742], [0.003, 4.905, 6.252], [1.467, 10.311, 7.002], [2.9, 5.617, 6.047], [6.392, 8.9, 7.845], [5.436, 4.038, 6.131], [1.082, 4.429, 10.985], [4.702, 6.753, 12.242], [8.971, 1.278, 10.598], [0.161, 3.307, 6.099], [8.515, 2.015, 5.926], [6.303, 5.016, 11.362], [1.432, 1.034, 14.742], [1.32, 10.516, 12.338], [2.865, 2.609, 10.082], [8.638, 1.764, 12.152], [6.037, 1.614, 9.284], [7.073, 1.446, 6.357], [10.377, 5.223, 7.851], [4.625, 1.343, 8.555], [3.629, 8.592, 6.211], [8.543, 4.939, 9.888], [6.535, 8.962, 6.206], [9.963, 1.967, 6.629], [4.356, 5.309, 8.47], [2.096, 2.479, 12.681], [9.2, 5.596, 5.531], [2.263, 3.538, 11.34], [3.042, 0.02, 10.294], [4.575, 8.273, 11.702], [9.196, 9.888, 8.792], [1.372, 5.433, 5.579], [4.016, 4.548, 5.46], [2.956, 5.472, 7.672], [5.168, 4.098, 7.746], [2.117, 0.875, 8.076], [9.985, 1.696, 12.988], [3.246, 7.139, 5.639], [9.157, 5.873, 8.704], [7.485, 0.761, 12.672], [5.004, 7.345, 24.288], [1.222, 0.672, 19.745], [1.506, 10.159, 24.243], [3.144, 7.322, 19.908], [4.913, 8.501, 20.658], [1.506, 3.539, 22.753], [5.006, 8.791, 22.766], [6.543, 8.198, 16.27], [6.758, 4.954, 22.271], [4.862, 4.529, 19.204], [8.497, 7.994, 20.742], [1.4, 3.184, 20.611], [5.005, 3.538, 22.755], [9.517, 7.376, 16.355], [6.986, 8.672, 18.832], [6.758, 10.204, 22.281], [1.505, 4.904, 24.228], [8.503, 10.158, 24.242], [8.508, 4.905, 24.228], [3.256, 4.953, 22.272], [8.484, 0.484, 20.007], [9.863, 8.759, 18.719], [3.14, 1.191, 19.573], [8.503, 2.101, 24.284], [1.71, 6.748, 15.748], [8.503, 7.345, 24.286], [5.566, 4.026, 14.006], [6.754, 6.2, 23.858], [4.089, 2.757, 13.806], [5.003, 2.099, 24.286], [1.506, 8.792, 22.768], [10.464, 7.43, 20.202], [10.291, 1.802, 20.33], [3.256, 2.424, 22.471], [10.256, 7.678, 22.476], [8.505, 8.792, 22.767], [10.254, 10.204, 22.286], [6.503, 7.336, 20.3], [6.754, 7.678, 22.475], [3.255, 10.205, 22.284], [10.255, 6.199, 23.858], [10.254, 0.957, 23.867], [3.255, 6.2, 23.858], [7.515, 6.145, 14.776], [6.441, 4.659, 15.63], [1.505, 2.101, 24.283], [8.37, 4.281, 18.99], [6.755, 0.953, 23.865], [1.613, 8.567, 20.63], [1.155, 4.592, 19.179], [2.978, 8.536, 11.832], [5.031, 0.697, 19.984], [10.106, 3.065, 18.788], [8.364, 8.616, 14.17], [4.212, 7.835, 18.012], [10.254, 2.426, 22.472], [5.009, 10.157, 24.24], [4.182, 1.184, 15.098], [5.006, 4.904, 24.228], [5.407, 3.252, 20.618], [8.396, 3.1, 20.698], [6.707, 2.58, 15.829], [2.723, -0.053, 15.84], [10.256, 4.953, 22.27], [6.753, 2.425, 22.472], [8.504, 3.54, 22.754], [3.256, 7.679, 22.476], [9.824, 5.626, 19.342], [6.661, 1.582, 20.49], [3.255, 0.955, 23.866], [0.975, 4.346, 17.076], [1.505, 7.345, 24.287], [3.571, 2.887, 18.688], [8.394, -0.071, 17.338], [1.144, 9.28, 16.392], [3.36, 3.523, 15.557], [4.851, 7.819, 16.44], [2.786, 5.166, 16.468], [4.516, 2.253, 16.863], [1.577, 6.078, 20.501], [8.046, 7.654, 15.382], [9.877, 3.654, 16.311], [7.21, 2.424, 18.544], [4.741, 6.198, 15.863], [7.384, 1.506, 17.018], [5.367, 4.176, 17.288], [6.842, 5.556, 19.227], [5.979, 0.653, 17.189], [0.732, 7.686, 16.741], [10.007, 4.024, 14.776], [3.891, 8.842, 15.458], [4.716, 6.13, 20.371], [4.951, 1.531, 12.407], [3.051, 5.382, 18.522], [1.294, 7.275, 18.317], [3.188, 0.642, 17.612], [9.234, 2.077, 16.383], [8.415, 9.603, 18.82]]}, "run_times": ["melt and quench of 2 cells with the learned potential PET-MAD, 64 runs (170 atoms): 3,135 to 6,532 s each on 4 vCPUs (AMD EPYC).", "r²SCAN relaxation, 127 runs (170 atoms): 95 to 1,466 s each on 16 vCPUs (AMD EPYC, Intel Xeon).", "HSE06 single point, 4 runs (170 atoms): 606 to 835 s each on 16 vCPUs (AMD EPYC)."]}